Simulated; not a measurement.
{"reaction": "ZnH(OiPr) → Zn + iPrOH", "what": "Reductive elimination of H–OiPr from hydrido(isopropoxo)zinc, in the gas", "ligands": {"OiPr": "isopropoxo"}, "about": "Each species is calculated as one uncharged molecule in vacuum, in its lowest form found, whatever its form in a real solid, liquid or vapour. Molecules are chosen to fill series, and some have never been made.", "series": ["Reductive elimination of H–OiPr from MH(OiPr), in the gas", "Reductive elimination of H–X from ZnHX, in the gas"], "method": {"program": "The DFT code, in Gaussian basis sets, with all electrons and scalar relativity (X2C).", "structures": "Shapes, conformers and spins were searched with the learned potential OrbMol-v2. The lowest few of each spin were then relaxed in PBE0-D3(BJ), which also gave the harmonic vibrations. That used x2c-TZVPPall on C and H, and the energies' basis on other atoms.", "energies": "Single points on those structures, each with a search for lower electronic states, in x2c-TZVPPall (quadruple zeta from K on) with added diffuse functions, and with no counterpoise correction. Open shells are unrestricted, and so is a singlet where that lowers it. Each species has the spin that is lowest in ωB97M-V, which is the main method. ωB97M(2) is a double hybrid.", "CCSD(T)": "On restricted Hartree–Fock orbitals, in x2c-TZVPPall, plus MP2's change on going to x2c-QZVPPall with added diffuse functions. Hf to Hg instead have cc-pwCVTZ-PP and cc-pwCVQZ-PP, with core potentials. The valence is correlated, with any shells just under it, and the rest is frozen. It isn't extrapolated to a complete basis.", "thermal_terms": "An ideal gas at 1 bar, of rigid rotors with PBE0-D3(BJ)'s unscaled harmonic vibrations. The entropy of modes under about 100 cm⁻¹ is damped by Grimme's formula. Only one conformer counts, so entropies and free energies of floppy molecules are rough. All the methods share these terms, and the spin–orbit shift.", "charges_and_bond_orders": "Intrinsic charges and spin populations come from the DFT code's own form of intrinsic atomic orbitals, and bond orders are Wiberg–Mayer indices in similar orbitals.", "spin_orbit_coupling": "Only degenerate radicals' first-order lowering is counted, from their PBE0 orbitals, or for a free atom from the DFT code's built-in PBE atom."}, "check_against_measurements": "This reaction counts as unchecked, as the check had too few cases like it. On 16 measured enthalpies of reductive elimination (of H2, CH4, SiH4 or a halogen, mostly from groups 13 and 14), ωB97M-V is off by a mean of 11 kJ/mol (3.7%), and passes the marks that were set beforehand.", "check_of_the_search": "Of 139 random reactions that were searched again, with 2.5 times the effort and other random starts, 0 of 263 species and 2 of 32 saddles came out over 4 kJ/mol lower. The largest fall in a barrier was 41 kJ/mol (13%). The reaction enthalpies moved by a mean of 0.1 kJ/mol (0.04%). That leaves out 1 whose repeat hadn't ended.", "products_less_reactants": {"enthalpy_at_298_K_kJ_per_mol": {"ωB97M-V": 25.2, "PBE0-D3(BJ)": 24.4, "r²SCAN-D4": 49.0, "ωB97M(2)": 32.6, "CCSD(T)": 39.7}, "agreement": "The 5 values agree on its sign. They span 25 kJ/mol, or 97% of ωB97M-V's.", "its_parts_kJ_per_mol": {"ωB97M-V electronic energy": 13.2, "spin–orbit shift": 0.0, "PBE0-D3(BJ) zero-point energy": 10.3, "heating to 298 K": 1.8}, "PBE0-D3(BJ)_entropy_at_298_K_J_per_mol_K": 116, "ωB97M-V_Gibbs_energy_at_1_bar_kJ_per_mol": {"298 K": -9, "500 K": -34, "700 K": -59}, "D3(BJ)_dispersion's_part_of_PBE0's_value_kJ_per_mol": 6.3}, "barrier": {"path": "One step, in the reactant's spin, in which a hydrogen moves from the centre to the ligand, which leaves. No other mechanism was searched, and one may be faster.", "search": "It's the lowest found in 24 tries with the learned potential OrbMol-v2, refined in PBE0-D3(BJ). Only the potential's own saddle, which lies close by, was followed downhill to both sides.", "check_against_measurements": "This reaction counts as unchecked, as the check had too few cases like it. A check on 9 measured activation energies (of β-hydride elimination from alkyls of B, Al and Ga, and of the decay of SiH4, Si2H6 and GeH4) missed its marks, as only 5 gave a saddle in PBE0. With ωB97M-V added for such saddles, 9 of the same cases give one, and ωB97M-V is off by a mean of 10 kJ/mol (6.3%), and most on Si2H6, whose saddle lies under its products. Its changes between like molecules are 83% off, and too few are clear for a verdict.", "from_the_separate_reactants_to_the_saddle_without_tunnelling": {"enthalpy_at_298_K_kJ_per_mol": {"ωB97M-V": 272.4, "PBE0-D3(BJ)": 255.7, "r²SCAN-D4": 248.8, "ωB97M(2)": 271.3, "CCSD(T)": 258.0}, "agreement": "The 5 values agree on its sign. They span 24 kJ/mol, or 9% of ωB97M-V's.", "its_parts_kJ_per_mol": {"ωB97M-V electronic energy": 280.6, "spin–orbit shift": 0.0, "PBE0-D3(BJ) zero-point energy": -9.2, "heating to 298 K": 1.0}, "PBE0-D3(BJ)_entropy_at_298_K_J_per_mol_K": 16, "ωB97M-V_Gibbs_energy_at_1_bar_kJ_per_mol": {"298 K": 268, "500 K": 265, "700 K": 262}, "D3(BJ)_dispersion's_part_of_PBE0's_value_kJ_per_mol": 1.1}, "saddle_in_PBE0-D3(BJ)": {"imaginary_wavenumber_cm⁻¹": 1094, "breaking": [{"bond": "Zn–H", "length_Å": 1.611, "order": 0.65}, {"bond": "Zn–O", "length_Å": 1.933, "order": 0.35}], "forming": [{"bond": "O–H", "length_Å": 1.671, "order": 0.32}], "moving_hydrogen's_intrinsic_charge_e": -0.07, "centre's_intrinsic_charge_e": 0.72, "atoms_Å": "Zn 0.000 0.000 0.000; H 0.934 -1.121 -0.683; C -0.314 -2.387 -3.522; C -1.174 -1.992 -2.334; C -1.602 -3.196 -1.513; O -0.497 -1.052 -1.544; H -0.849 -3.070 -4.185; H -0.021 -1.504 -4.090; H 0.593 -2.887 -3.173; H -2.077 -1.492 -2.719; H -2.225 -2.886 -0.673; H -2.168 -3.907 -2.119; H -0.722 -3.708 -1.116"}}, "rates": {"method": "Transition-state theory for this one path, with no tunnelling or recrossing. It's capped where the step or its reverse would outrun the collisions of hard spheres 5 Å across. It's the forward rate alone, in the high-pressure limit, so a small molecule at a reactor's pressure can be far slower, and a surface far faster. The rates aren't checked against measurements, and an error of 10 kJ/mol changes one 8-fold at 300 °C. The methods share their entropies, whose error can be tenfold too, and isn't in the spread.", "200 °C": {"log10_of_the_rate_per_s": {"ωB97M-V": -16.3, "PBE0-D3(BJ)": -14.4, "r²SCAN-D4": -13.7, "ωB97M(2)": -16.2, "CCSD(T)": -14.7}, "spread_across_methods_in_powers_of_ten": 2.6, "in_ωB97M-V": {"set_by": "the saddle", "ΔH_kJ_per_mol": 272, "log10_of_the_prefactor_of_exp(−ΔH/RT)_per_s": 13.7}}, "300 °C": {"log10_of_the_rate_per_s": {"ωB97M-V": -11.0, "PBE0-D3(BJ)": -9.5, "r²SCAN-D4": -8.8, "ωB97M(2)": -10.9, "CCSD(T)": -9.7}, "spread_across_methods_in_powers_of_ten": 2.1, "in_ωB97M-V": {"set_by": "the saddle", "ΔH_kJ_per_mol": 272, "log10_of_the_prefactor_of_exp(−ΔH/RT)_per_s": 13.8}}, "400 °C": {"log10_of_the_rate_per_s": {"ωB97M-V": -7.2, "PBE0-D3(BJ)": -5.9, "r²SCAN-D4": -5.4, "ωB97M(2)": -7.2, "CCSD(T)": -6.1}, "spread_across_methods_in_powers_of_ten": 1.8, "in_ωB97M-V": {"set_by": "the saddle", "ΔH_kJ_per_mol": 271, "log10_of_the_prefactor_of_exp(−ΔH/RT)_per_s": 13.8}}}, "species": [{"species": "ZnH(OiPr)", "name": "hydrido(isopropoxo)zinc", "formula": "C3H8OZn", "spin": "singlet", "starts_relaxed": {"by the learned potential": 32, "by DFT, until clearly higher": 2}, "in_PBE0-D3(BJ)": {"bonds_to_the_centre": [{"ligand": "H", "count": 1, "distances_Å": {"Zn–H": 1.497}, "bond_order": 0.67, "relaxed_force_constant_N_per_m": 242, "ligand's_intrinsic_charge_e": -0.44}, {"ligand": "OiPr", "count": 1, "distances_Å": {"Zn–O": 1.765}, "bond_order": 0.38, "relaxed_force_constant_N_per_m": 340, "ligand's_intrinsic_charge_e": -0.75}], "angles_degrees": {"H–Zn–O": [175]}, "centre's_charge_e": {"intrinsic": 1.2, "Bader": 0.94}, "dipole_moment_D": 0.97, "highest_filled_level_eV": -7.35, "orbital_gap_eV": 6.9, "zero_point_energy_kJ_per_mol": 273.6, "entropy_at_298_K_J_per_mol_K": 349, "strongest_harmonic_infrared_bands_[cm⁻¹,km/mol]": [[494, 72], [1017, 63], [1201, 162], [2038, 100], [3104, 79]], "atoms_Å": "Zn 0.000 0.000 0.000; H 0.999 0.148 1.104; C -0.254 -1.237 -3.101; C -1.455 -1.051 -2.191; C -1.842 -2.352 -1.508; O -1.237 -0.028 -1.258; H -0.456 -1.968 -3.888; H 0.018 -0.290 -3.569; H 0.606 -1.597 -2.525; H -2.304 -0.727 -2.810; H -2.695 -2.195 -0.848; H -2.102 -3.125 -2.235; H -1.005 -2.727 -0.907"}}, {"species": "Zn", "name": "zinc atom", "formula": "Zn", "spin": "singlet", "spins_tried": ["singlet", "triplet"], "in_PBE0-D3(BJ)": {"dipole_moment_D": 0.0, "highest_filled_level_eV": -6.69, "orbital_gap_eV": 6.14, "zero_point_energy_kJ_per_mol": 0.0, "entropy_at_298_K_J_per_mol_K": 161, "atoms_Å": "Zn 0.000 0.000 0.000"}}, {"species": "iPrOH", "name": "isopropanol", "formula": "C3H8O", "smiles": "CC(C)O", "spin": "singlet"}], "run_times": ["search over shapes, conformers and spins, with the learned potential OrbMol-v2, 2 runs (12 to 13 atoms): 25 to 80 s each on 4 vCPUs (AMD EPYC).", "PBE0-D3(BJ) relaxations and vibrations, in the DFT code, 3 runs (1 to 13 atoms): 7 to 184 s each on 4 vCPUs (AMD EPYC).", "single points in four functionals, with PBE0's charges and bond orders, in the DFT code, 4 runs (1 to 13 atoms): 11 to 168 s each on 4 vCPUs (AMD EPYC).", "CCSD(T) in a triple-zeta basis, and MP2 in a quadruple-zeta one, in the DFT code, 2 runs (13 atoms): 78 to 147 s each on 16 vCPUs (AMD EPYC, Intel Xeon).", "CCSD(T) in a triple-zeta basis, and MP2 in a quadruple-zeta one, in the DFT code (1 atoms): 3 s on 4 vCPUs (AMD EPYC).", "CCSD(T) in a triple-zeta basis, and MP2 in a quadruple-zeta one, in the DFT code (12 atoms): 17 s on 8 vCPUs (AMD EPYC).", "search for the saddle point, with the learned potential OrbMol-v2 (13 atoms): 95 s on 4 vCPUs (AMD EPYC).", "PBE0-D3(BJ) saddle search and vibrations, in the DFT code (13 atoms): 101 s on 4 vCPUs (AMD EPYC)."]}